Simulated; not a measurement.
{"series": "The residual resistivity of W (bcc) with Ar on sites of W", "what_changes": "their number", "about": "These values are gathered from the members' own records, and the series may have further members that aren't given here. A pair of members is compared in the methods that have both. The methods disagree on it if two put it in opposite orders, each by more than any stated margin, and it's otherwise too close to tell if one is within that margin. Signs are counted likewise. A percentage is null where the mean size is within the margin. Agreement between methods doesn't show that they're right.", "quantities": [{"quantity": "the residual resistivity, in µΩ·cm", "methods_and_checks": ["The Kubo–Greenwood formula on plane-wave DFT in VASP, with our own extrapolation from an added scattering rate η to none, in three random supercells of about 200 sites, with their atoms at rest after relaxations by a learned potential and then PBEsol. The cells' scatter leaves a value unsure by several per cent or more, in all the methods alike, so close members' order is unsure. We didn't calculate whether a crystal would hold so much disorder. We compared about 680 of our results with about 3 defects for each 100 sites, in PBEsol, with the dilute limit by another method and program, which they needn't match exactly. In hosts with ample carriers, about 530 defects with no spin gave a median of 0.99 times that limit, with four fifths between 0.78 and 1.22 times, and all between 0.3 and 2.5. Another 70 weak scatterers, whose limit is under 5 µΩ·cm, gave 0.8 to 2.3 times, and 34 that were run with spin 0.2 to 1.9. In semimetals and other hosts with few carriers, 46 gave 0.1 to 3.3 times. That leaves out the cases that we call unresolved and ten whose guests lay in another place, and no larger amount was compared. The functionals share these errors, so their spread is no bound on them. This method narrowly passed its lab check on crystals. r²SCAN (or PBEsol, for three with moments) was off by a factor of 1.32 on average, where our limit for passing is 1.35, against the measured residual resistivities of 21 crystals with 2 to 26% of vacancies or solutes. It gave 0.6 to 1.3 times the measured value, but 3.5 times for one nitride whose perfect crystal is unstable. It put in the right order all ten pairs that differ only in amount, and whose measured values differ by over 20%. None had interstitials or exchanged atoms, and none was of NiAl, TiN, Ru, Mo, Rh or Ir."], "members": [{"member": "3.0 for each 100 of all its sites", "note": "Spin–orbit coupling, which these values lack, raised the resistivity of a lone defect of their sort by 55% in our other runs.", "r²SCAN": 41.5, "PBEsol": 35.2, "LDA": 33.7}, {"member": "6.0 for each 100 of all its sites", "note": "Spin–orbit coupling, which these values lack, raised the resistivity of a lone defect of their sort by 55% in our other runs.", "r²SCAN": 78.4, "PBEsol": 71.1, "LDA": 67.4}], "agreement": {"margin": 2.0, "all methods": {"on_each_member's_sign": {"agree": 2, "disagree": 0}, "on_each_pair's_order": {"agree": 1, "disagree": 0}}, "PBEsol against r²SCAN": {"on_each_member's_sign": {"agree": 2, "disagree": 0}, "on_each_pair's_order": {"agree": 1, "disagree": 0}, "mean_difference": -6.8, "mean_absolute_difference_as_percent_of_the_mean_size": 11.3, "mean_absolute_difference_in_changes_between_members_as_percent_of_their_mean_size": 2.7}, "LDA against r²SCAN": {"on_each_member's_sign": {"agree": 2, "disagree": 0}, "on_each_pair's_order": {"agree": 1, "disagree": 0}, "mean_difference": -9.4, "mean_absolute_difference_as_percent_of_the_mean_size": 15.7, "mean_absolute_difference_in_changes_between_members_as_percent_of_their_mean_size": 8.7}}}]}